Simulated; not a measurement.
{"series": "Crystals of Al and Ru", "what_changes": "the composition, and with it the structure", "about": "These values are gathered from the members' own records, and the series may have further members that aren't given here. A pair of members is compared in the methods that have both. The methods disagree on it if two put it in opposite orders, each by more than any stated margin, and it's otherwise too close to tell if one is within that margin. Signs are counted likewise. A percentage is null where the mean size is within the margin. Agreement between methods doesn't show that they're right.", "quantities": [{"quantity": "the static energy of formation from the elements, in eV an atom", "methods_and_checks": ["Plane-wave PAW DFT, with no Hubbard U or spin–orbit coupling. rev-vdW-DF2 made the structures, and the other functionals are single points on those. Each energy had a search for lower electronic states, and is extrapolated to no smearing. optB88-vdW is close kin to rev-vdW-DF2, so their agreement shows little, and RPBE has no dispersion, which leaves layered and molecular crystals strained or unbound. Against 26 measured enthalpies of formation of silicides and aluminides, the mean absolute error was 0.032 eV an atom (5.9% of the mean size) in rev-vdW-DF2, 0.046 (8.6%) in r²SCAN+rVV10, 0.049 (9.1%) in optB88-vdW and 0.026 (4.8%) in RPBE. In rev-vdW-DF2, 226 differences between them of over 0.1 eV an atom (0.29 on average) were 15% off, and 100% had the right sign. So rev-vdW-DF2 met our pass mark (0.07 eV an atom and 15%, with differences under 50% off and 85% right in sign). Other solids weren't checked."], "members": [{"member": "RuAl6 in Cmcm (63)", "rev-vdW-DF2": -0.318, "r²SCAN+rVV10": -0.339, "optB88-vdW": -0.334, "RPBE": -0.317}, {"member": "Ru4Al13 in C2/m (12)", "rev-vdW-DF2": -0.506, "r²SCAN+rVV10": -0.557, "optB88-vdW": -0.533, "RPBE": -0.506}, {"member": "RuAl2 in Fddd (70)", "rev-vdW-DF2": -0.686, "r²SCAN+rVV10": -0.758, "optB88-vdW": -0.702, "RPBE": -0.687}, {"member": "Ru2Al3 in I4/mmm (139)", "rev-vdW-DF2": -0.671, "r²SCAN+rVV10": -0.755, "optB88-vdW": -0.689, "RPBE": -0.674}, {"member": "RuAl in Pm-3m (221)", "rev-vdW-DF2": -0.629, "r²SCAN+rVV10": -0.699, "optB88-vdW": -0.649, "RPBE": -0.633}], "agreement": {"margin": 0.01, "all methods": {"on_each_member's_sign": {"agree": 5, "disagree": 0}, "on_each_pair's_order": {"agree": 9, "disagree": 0, "too_close_to_tell": 1}}, "r²SCAN+rVV10 against rev-vdW-DF2": {"on_each_member's_sign": {"agree": 5, "disagree": 0}, "on_each_pair's_order": {"agree": 9, "disagree": 0, "too_close_to_tell": 1}, "mean_difference": -0.0596, "mean_absolute_difference_as_percent_of_the_mean_size": 10.6, "mean_absolute_difference_in_changes_between_members_as_percent_of_their_mean_size": 16.3}, "optB88-vdW against rev-vdW-DF2": {"on_each_member's_sign": {"agree": 5, "disagree": 0}, "on_each_pair's_order": {"agree": 10, "disagree": 0}, "mean_difference": -0.0194, "mean_absolute_difference_as_percent_of_the_mean_size": 3.5, "mean_absolute_difference_in_changes_between_members_as_percent_of_their_mean_size": 2.9}, "RPBE against rev-vdW-DF2": {"on_each_member's_sign": {"agree": 5, "disagree": 0}, "on_each_pair's_order": {"agree": 10, "disagree": 0}, "mean_difference": -0.0014, "mean_absolute_difference_as_percent_of_the_mean_size": 0.3, "mean_absolute_difference_in_changes_between_members_as_percent_of_their_mean_size": 1.4}}}]}